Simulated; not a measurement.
{"material": "LaSi on diamond(110)", "family": "contacts to diamond", "design": {"semiconductor": "diamond", "face": "(110)", "contact": "LaSi", "termination": null}, "name": "LaSi on diamond(110)", "semiconductor": "diamond", "semiconductor_face": "(110)", "contact": "LaSi", "contact_structure": "FeB type", "contact_space_group": "Pnma", "spin": "none, so any magnetic order is left out", "terminating_element": null, "segregated_element": null, "method": "Periodic cells of alternating semiconductor and contact, each with two interfaces and its own orientation of the contact, which takes the strain. The learned potential PET-MAD chose each cell's endings and arrangement. Our DFT code then relaxed all but the semiconductor's middle in r²SCAN (PAW, 480 eV). A barrier joins r²SCAN's Fermi level to the bulk's HSE06 band edges through the electrostatic potential in that middle, with spin–orbit coupling in the valence edge. It and the interface energy are means of the cell's two interfaces. The interface energy is against the bulk semiconductor and the strained contact, whose strain energy is the learned potential's, at the chemical potentials given, which are in the middle of any range that is left free, and against the pure element for any added atoms. That with no reservoir has each cell at the potentials that favour it least, of those that the two crystals allow. A relaxation has settled once its forces are under 0.12 eV/Å and the next step promises under 0.03 eV, or once they are under 0.35 eV/Å and two steps have gained under 0.03 eV.", "check_against_measurements": {"summary": "This method failed its comparison with measurements on such contacts. Against published hole barriers of 38 contacts on bare or terminated diamond, it was 0.62 eV off (root mean square), and 0.31 eV too high on average. The difference between two contacts or terminations was 0.66 eV off, which ties with the 0.67 eV of predicting none. Compounds and interface energies are unchecked. That comparison came before terminated faces were made to keep their order, and a rerun of most of those cases was no better. The calculated gap is 5.30 eV, against a measured 5.47 (as quoted by Baumann and Nemanich, Journal of Applied Physics 83, 2072, 1998). So these values are this method's, and aren't known to be a real contact's.", "properties": {}}, "notes": ["with one cell, the barrier is that of the arrangement found, and another search could give a different one", "every interface is clean and at 0 K; the search lets the outer 3 to 4 Å of each crystal mix, which for a reactive metal can take up most or all of the contact, as that may be only 11 Å thick", "the search is short and can miss the lowest arrangement, and the barriers have no image lowering or band bending", "the k-mesh is shifted to leave out the zone's centre, so states at a band's very edge aren't sampled; a negative barrier means that the Fermi level lies in the band, and its size is rough", "VASP supplied the band edges' small steps from the k-mesh to the true extrema, and the spin–orbit shift"], "electron_barrier_eV": 4.29, "hole_barrier_eV": 1.01, "hse06_band_gap_eV": 5.3, "interface_energy_J_per_m2": 3.67, "interface_energy_with_no_reservoir_J_per_m2": 3.67, "values_are": "means over the cells", "cells_without_a_result": 0, "barrier_standard_error_eV": 0.14, "barrier_standard_error_is": "from the 0.14 eV by which such a contact's cells usually scatter", "chemical_potentials_against_the_elements_eV": {"C": 0.0, "La": -0.8, "Si": -0.8}, "cells": [{"contact_face": "(010)", "contact_strains_percent": [2.7, 1.6], "area_angstrom2": 53.8, "formula": "C145La17Si17", "electron_barrier_eV": 4.29, "hole_barrier_eV": 1.01, "interface_energy_J_per_m2": 3.67, "rough_electron_barriers_at_the_semiconductors_upper_and_lower_faces_from_the_field_in_its_middle_eV": [4.17, 4.41], "k_mesh": [4, 4, 1], "largest_force_eV_per_angstrom": 0.25, "relaxation_settled": true, "thickest_mixed_layer_angstrom": 0.3, "contact_atoms": 34, "contact_atoms_over_3.6_angstrom_from_the_semiconductors": 22, "structure_from_the_learned_potential": {"lattice_angstrom": [[5.035, 3.561, 0.0], [-5.035, 7.121, 0.0], [0.857, 1.091, 32.301]], "species": ["Si", "La", "Si", "La", "La", "La", "La", "Si", "Si", "C", "C", "C", "C", "C", "C", "C", "C", "C", "C", "C", "C", "C", "C", "C", "C", "C", "C", "C", "C", "C", "C", "C", "C", "C", "C", "C", "C", "C", "C", "C", "C", "C", "C", "C", "C", "C", "C", "C", "C", "C", "C", "C", "C", "C", "C", "C", "C", "C", "C", "C", "C", "C", "C", "C", "C", "C", "C", "C", "C", "C", "C", "C", "C", "C", "C", "C", "C", "C", "C", "C", "C", "C", "C", "C", "C", "C", "C", "C", "C", "C", "C", "C", "C", "C", "C", "C", "C", "C", "C", "C", "C", "C", "C", "C", "C", "C", "C", "C", "C", "C", "C", "C", "C", "C", "C", "C", "C", "C", "C", "C", "C", "C", "C", "C", "C", "C", "C", "C", "C", "C", "C", "C", "C", "C", "C", "C", "C", "C", "C", "C", "C", "C", "C", "C", "C", "C", "C", "C", "C", "C", "C", "C", "C", "Si", "Si", "C", "Si", "La", "La", "La", "Si", "La", "Si", "La", "Si", "Si", "La", "Si", "Si", "La", "La", "La", "Si", "Si", "La", "Si", "Si", "La", "La"], "cartesian_positions_angstrom": [[0.435, 8.207, -11.44], [-2.982, 7.417, -11.383], [-0.794, 1.908, -11.453], [0.932, 4.674, -11.374], [3.771, 3.313, -9.258], [-1.954, 3.618, -8.978], [-0.635, 7.009, -8.86], [1.055, 3.952, -8.228], [-3.603, 7.404, -8.18], [-1.252, 8.985, -7.022], [-1.266, 1.839, -7.001], [0.069, 9.769, -6.954], [0.025, 2.657, -6.96], [2.487, 2.674, -6.933], [-2.55, 6.193, -6.938], [-1.247, 5.383, -6.928], [1.266, 8.855, -6.926], [1.277, 1.756, -6.902], [1.241, 5.357, -6.899], [2.508, 6.18, -6.871], [0.001, 6.191, -6.8], [3.798, 4.455, -5.734], [-1.256, 8.027, -5.704], [-1.275, 4.442, -5.693], [2.523, 3.578, -5.688], [0.02, 0.015, -5.681], [0.005, 3.568, -5.675], [1.254, 7.989, -5.673], [2.51, 7.117, -5.666], [-2.518, 7.141, -5.664], [-0.003, 7.133, -5.646], [-3.768, 8.02, -5.631], [1.264, 4.443, -5.628], [-1.254, 8.908, -4.418], [0.004, 9.795, -4.418], [-1.257, 1.781, -4.425], [-1.264, 5.341, -4.404], [-3.772, 5.338, -4.405], [-0.004, 2.675, -4.409], [2.527, 2.674, -4.414], [-2.513, 6.236, -4.41], [1.259, 1.79, -4.389], [2.518, 6.234, -4.401], [1.256, 5.348, -4.388], [-0.011, 6.24, -4.388], [-2.518, 7.121, -3.147], [1.259, 8.011, -3.147], [2.518, 3.561, -3.147], [-3.777, 8.011, -3.147], [0.0, 3.561, -3.147], [3.777, 4.451, -3.147], [0.0, 7.121, -3.147], [-1.259, 4.451, -3.147], [0.0, 0.0, -3.147], [-1.259, 8.011, -3.147], [-2.518, 3.561, -3.147], [1.259, 4.451, -3.147], [-1.259, 8.902, -1.888], [-2.518, 6.231, -1.888], [3.777, 5.341, -1.888], [2.518, 2.67, -1.888], [1.259, 5.341, -1.888], [0.0, 2.67, -1.888], [-3.777, 5.341, -1.888], [0.0, 6.231, -1.888], [1.259, 1.78, -1.888], [0.0, 9.792, -1.888], [-1.259, 5.341, -1.888], [2.518, 6.231, -1.888], [0.0, 0.0, -0.629], [-1.259, 8.011, -0.629], [0.0, 3.561, -0.629], [3.777, 4.451, -0.629], [-2.518, 3.561, -0.629], [1.259, 4.451, -0.629], [-2.518, 7.121, -0.629], [1.259, 8.011, -0.629], [2.518, 3.561, -0.629], [1.259, 0.89, -0.629], [0.0, 7.121, -0.629], [-1.259, 4.451, -0.629], [1.259, 1.78, 0.629], [0.0, 9.792, 0.629], [1.259, 5.341, 0.629], [0.0, 2.67, 0.629], [-1.259, 5.341, 0.629], [2.518, 6.231, 0.629], [-1.259, 8.902, 0.629], [-2.518, 6.231, 0.629], [-1.259, 1.78, 0.629], [2.518, 2.67, 0.629], [-3.777, 5.341, 0.629], [0.0, 6.231, 0.629], [2.518, 3.561, 1.888], [1.259, 0.89, 1.888], [-2.518, 3.561, 1.888], [1.259, 4.451, 1.888], [0.0, 7.121, 1.888], [-1.259, 4.451, 1.888], [0.0, 0.0, 1.888], [-1.259, 8.011, 1.888], [0.0, 3.561, 1.888], [3.777, 4.451, 1.888], [-2.518, 7.121, 1.888], [1.259, 8.011, 1.888], [-1.259, 1.78, 3.147], [2.518, 2.67, 3.147], [-1.259, 5.341, 3.147], [2.518, 6.231, 3.147], [-3.777, 5.341, 3.147], [0.0, 6.231, 3.147], [1.259, 1.78, 3.147], [0.0, 9.792, 3.147], [1.259, 5.341, 3.147], [0.0, 2.67, 3.147], [-1.259, 8.902, 3.147], [-2.518, 6.231, 3.147], [-1.256, 4.445, 4.388], [-1.25, 8.02, 4.395], [0.008, 3.561, 4.392], [1.262, 4.454, 4.395], [-2.514, 3.554, 4.402], [0.008, 7.125, 4.401], [-3.766, 8.016, 4.406], [-2.516, 7.124, 4.408], [3.78, 4.442, 4.401], [2.517, 3.565, 4.412], [0.013, 0.0, 4.427], [1.265, 8.008, 4.428], [-1.263, 5.33, 5.632], [0.003, 2.666, 5.637], [-0.008, 6.212, 5.646], [-1.252, 1.788, 5.641], [-1.247, 8.931, 5.663], [2.514, 6.216, 5.67], [1.243, 5.34, 5.66], [1.277, 1.793, 5.67], [-2.53, 6.214, 5.681], [0.005, 9.782, 5.711], [2.536, 2.687, 5.703], [1.244, 8.896, 5.724], [-1.249, 7.998, 6.822], [1.24, 4.405, 6.888], [-1.279, 4.417, 6.896], [2.529, 7.106, 6.902], [3.781, 4.492, 6.915], [0.001, 3.558, 6.91], [-0.06, 7.103, 6.912], [-2.467, 7.166, 6.919], [1.24, 0.902, 6.917], [2.51, 3.647, 6.973], [5.024, 3.577, 6.997], [1.259, 7.889, 7.029], [-1.324, 5.886, 8.168], [-0.088, 2.002, 8.18], [-0.01, 10.178, 8.457], [1.247, 8.906, 8.805], [1.811, 5.71, 8.92], [-2.156, 8.728, 9.025], [-0.115, 0.542, 10.87], [0.383, 7.836, 11.002], [-1.413, 5.018, 11.0], [1.639, 3.414, 11.225], [-1.996, 8.458, 13.029], [0.095, 3.025, 13.038], [-3.8, 5.618, 12.969], [1.837, 5.85, 13.016], [1.537, 3.36, 15.025], [0.424, 7.907, 14.991], [-0.193, 0.548, 14.983], [-1.394, 5.063, 14.997], [-1.998, 8.464, 16.974], [0.065, 3.03, 16.951], [-3.827, 5.593, 16.958], [1.813, 5.858, 16.981], [1.527, 3.361, 18.931], [0.41, 7.919, 19.015], [-0.233, 0.564, 18.952], [-1.387, 5.074, 19.011]]}, "structure_relaxed_in_r2scan": {"lattice_angstrom": [[5.035, 3.561, 0.0], [-5.035, 7.121, 0.0], [0.955, 1.057, 32.395]], "species": ["Si", "La", "Si", "La", "La", "La", "La", "Si", "Si", "C", "C", "C", "C", "C", "C", "C", "C", "C", "C", "C", "C", "C", "C", "C", "C", "C", "C", "C", "C", "C", "C", "C", "C", "C", "C", "C", "C", "C", "C", "C", "C", "C", "C", "C", "C", "C", "C", "C", "C", "C", "C", "C", "C", "C", "C", "C", "C", "C", "C", "C", "C", "C", "C", "C", "C", "C", "C", "C", "C", "C", "C", "C", "C", "C", "C", "C", "C", "C", "C", "C", "C", "C", "C", "C", "C", "C", "C", "C", "C", "C", "C", "C", "C", "C", "C", "C", "C", "C", "C", "C", "C", "C", "C", "C", "C", "C", "C", "C", "C", "C", "C", "C", "C", "C", "C", "C", "C", "C", "C", "C", "C", "C", "C", "C", "C", "C", "C", "C", "C", "C", "C", "C", "C", "C", "C", "C", "C", "C", "C", "C", "C", "C", "C", "C", "C", "C", "C", "C", "C", "C", "C", "C", "C", "Si", "Si", "C", "Si", "La", "La", "La", "Si", "La", "Si", "La", "Si", "Si", "La", "Si", "Si", "La", "La", "La", "Si", "Si", "La", "Si", "Si", "La", "La"], "cartesian_positions_angstrom": [[0.334, 8.184, -11.524], [-3.092, 7.442, -11.402], [-0.915, 1.902, -11.527], [0.833, 4.736, -11.376], [3.795, 3.272, -9.258], [-1.919, 3.657, -8.92], [-0.643, 7.092, -8.8], [1.13, 3.886, -8.153], [-3.636, 7.388, -8.134], [-1.265, 8.999, -7.022], [-1.266, 1.818, -7.004], [0.059, 9.787, -6.939], [0.029, 2.646, -6.934], [2.469, 2.685, -6.932], [-2.552, 6.204, -6.924], [-1.25, 5.383, -6.947], [1.256, 8.849, -6.92], [1.272, 1.741, -6.884], [1.25, 5.339, -6.884], [2.508, 6.154, -6.85], [0.01, 6.155, -6.787], [3.784, 4.442, -5.714], [-1.262, 8.025, -5.713], [-1.264, 4.433, -5.697], [2.512, 3.572, -5.671], [0.009, 0.008, -5.668], [0.001, 3.557, -5.662], [1.26, 7.989, -5.674], [2.514, 7.115, -5.676], [-2.52, 7.133, -5.662], [0.001, 7.132, -5.659], [-3.776, 8.011, -5.622], [1.256, 4.437, -5.613], [-1.26, 8.907, -4.425], [-0.002, 9.786, -4.411], [-1.257, 1.781, -4.42], [-1.258, 5.338, -4.416], [-3.772, 5.341, -4.409], [-0.002, 2.666, -4.405], [2.521, 2.669, -4.404], [-2.509, 6.23, -4.411], [1.259, 1.784, -4.388], [2.52, 6.229, -4.402], [1.258, 5.346, -4.392], [-0.007, 6.232, -4.388], [-2.518, 7.121, -3.147], [1.259, 8.011, -3.147], [2.518, 3.561, -3.147], [-3.777, 8.011, -3.147], [0.0, 3.561, -3.147], [3.777, 4.451, -3.147], [0.0, 7.121, -3.147], [-1.259, 4.451, -3.147], [0.0, 0.0, -3.147], [-1.259, 8.011, -3.147], [-2.518, 3.561, -3.147], [1.259, 4.451, -3.147], [-1.259, 8.902, -1.888], [-2.518, 6.231, -1.888], [3.777, 5.341, -1.888], [2.518, 2.67, -1.888], [1.259, 5.341, -1.888], [0.0, 2.67, -1.888], [-3.777, 5.341, -1.888], [0.0, 6.231, -1.888], [1.259, 1.78, -1.888], [0.0, 9.792, -1.888], [-1.259, 5.341, -1.888], [2.518, 6.231, -1.888], [0.0, 0.0, -0.629], [-1.259, 8.011, -0.629], [0.0, 3.561, -0.629], [3.777, 4.451, -0.629], [-2.518, 3.561, -0.629], [1.259, 4.451, -0.629], [-2.518, 7.121, -0.629], [1.259, 8.011, -0.629], [2.518, 3.561, -0.629], [1.259, 0.89, -0.629], [0.0, 7.121, -0.629], [-1.259, 4.451, -0.629], [1.259, 1.78, 0.629], [0.0, 9.792, 0.629], [1.259, 5.341, 0.629], [0.0, 2.67, 0.629], [-1.259, 5.341, 0.629], [2.518, 6.231, 0.629], [-1.259, 8.902, 0.629], [-2.518, 6.231, 0.629], [-1.259, 1.78, 0.629], [2.518, 2.67, 0.629], [-3.777, 5.341, 0.629], [0.0, 6.231, 0.629], [2.518, 3.561, 1.888], [1.259, 0.89, 1.888], [-2.518, 3.561, 1.888], [1.259, 4.451, 1.888], [0.0, 7.121, 1.888], [-1.259, 4.451, 1.888], [0.0, 0.0, 1.888], [-1.259, 8.011, 1.888], [0.0, 3.561, 1.888], [3.777, 4.451, 1.888], [-2.518, 7.121, 1.888], [1.259, 8.011, 1.888], [-1.259, 1.78, 3.147], [2.518, 2.67, 3.147], [-1.259, 5.341, 3.147], [2.518, 6.231, 3.147], [-3.777, 5.341, 3.147], [0.0, 6.231, 3.147], [1.259, 1.78, 3.147], [0.0, 9.792, 3.147], [1.259, 5.341, 3.147], [0.0, 2.67, 3.147], [-1.259, 8.902, 3.147], [-2.518, 6.231, 3.147], [-1.264, 4.446, 4.385], [-1.253, 8.016, 4.399], [0.002, 3.563, 4.39], [1.257, 4.446, 4.397], [-2.52, 3.558, 4.4], [0.0, 7.124, 4.41], [-3.775, 8.015, 4.409], [-2.522, 7.129, 4.409], [3.778, 4.445, 4.405], [2.517, 3.564, 4.421], [0.007, -0.0, 4.42], [1.258, 8.005, 4.424], [-1.258, 5.331, 5.628], [-0.008, 2.674, 5.624], [-0.004, 6.21, 5.644], [-1.254, 1.787, 5.642], [-1.253, 8.93, 5.673], [2.518, 6.215, 5.658], [1.25, 5.346, 5.665], [1.26, 1.792, 5.672], [-2.52, 6.219, 5.674], [-0.0, 9.782, 5.702], [2.523, 2.672, 5.708], [1.252, 8.906, 5.725], [-1.237, 7.987, 6.81], [1.248, 4.388, 6.857], [-1.27, 4.427, 6.885], [2.536, 7.121, 6.875], [3.786, 4.5, 6.913], [0.003, 3.556, 6.908], [-0.047, 7.1, 6.916], [-2.469, 7.162, 6.925], [1.225, 0.9, 6.932], [2.517, 3.657, 6.977], [5.016, 3.56, 6.984], [1.268, 7.892, 6.991], [-1.312, 5.894, 8.136], [-0.101, 2.047, 8.14], [-0.059, 10.079, 8.395], [1.241, 8.903, 8.864], [1.778, 5.794, 8.892], [-2.186, 8.713, 9.044], [-0.077, 0.481, 10.854], [0.374, 7.844, 11.08], [-1.336, 4.948, 10.975], [1.774, 3.457, 11.298], [-1.983, 8.428, 13.071], [0.178, 3.03, 13.053], [-3.736, 5.608, 12.973], [1.918, 5.896, 13.062], [1.567, 3.383, 15.064], [0.47, 7.936, 15.018], [-0.187, 0.539, 14.986], [-1.313, 5.092, 14.994], [-2.006, 8.488, 16.973], [0.067, 3.019, 16.969], [-3.727, 5.663, 16.948], [1.859, 5.879, 17.014], [1.531, 3.385, 18.972], [0.426, 7.953, 18.988], [-0.234, 0.529, 18.96], [-1.34, 5.109, 19.049]]}}], "run_times": ["structure search with the learned potential PET-MAD (179 atoms): 1,194 s on 16 vCPUs (AMD EPYC).", "r²SCAN relaxation in our DFT code (179 atoms): 364 s on 16 vCPUs (Intel Xeon).", "r²SCAN single point in our DFT code (179 atoms): 302 s on 16 vCPUs (Intel Xeon)."]}